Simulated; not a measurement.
{"material": "amorphous Sc₀.₇Al₀.₃O₁.₅ on InSb", "family": "amorphous insulators on silicon, germanium and other cubic channels", "design": {"channel": "InSb", "host": "Sc", "guest": "Al", "share": 0.3, "nitrogen": 0}, "what": "one periodic stack of amorphous Sc₀.₇Al₀.₃O₁.₅ and InSb(001), with two interfaces", "formula": "Al24In48Sc56O132Sb40", "method": "A stack is periodic, with two abrupt interfaces on InSb(001), and has no native oxide, interlayer, hydrogen or fixed charge. Both of the channel's faces end in In. The insulator has just enough extra anions to take the electrons of the faces' cut bonds. The insulator was melted and quenched between the faces by the learned potential PET-MAD, with every mass set to 25 u, under restraints that keep the channel whole, its back bonds free of anions, the anions apart and the film unpolarised. Then r²SCAN relaxed it for up to about eight steps at one k-point, with the channel's inner planes held, and lined up the two sides by the potentials at their atoms. The insulator's edges are medians over 6 cells of the glass alone, which PET-MAD quenched and r²SCAN relaxed. They are from PBE0 with 1/ε∞ of exact exchange, in one snapshot of PET-MAD's zero-point and 300 K vibrations. The channel's edges are HSE06's at r²SCAN's lattice, with the valence edge raised as spin–orbit coupling raises r²SCAN's. The code is our DFT code, but for the channel's lattice and spin–orbit shift and the glass's ε∞, which are VASP's.", "check_against_measurements": {"summary": "This method failed its check, against internal photoemission from one group on 12 channels and photoemission from seven groups on silicon. Between channels, a change in the insulator's conduction edge over the channel's valence edge was 0.68 eV off (root mean square), where 0.5 was allowed and predicting no change gives 0.70. A change of insulator was 0.69 eV off for electrons, against 0.64, and 0.87 for holes, against 0.92. Without silica, both were about twice as far off as predicting no change. Against internal photoemission, the conduction edges of insulators other than silica lay 0.5 eV too low on silicon, on average, and 0.5 eV too high on germanium. Barriers for holes were 0.7 eV too high on average, and Al₂O₃'s and HfO₂'s on silicon 0.9 to 2.3 eV too high. Nine of the alloy channels weren't compared, SiGe among them. The channel's gap, which the barrier for electrons subtracts, is unchecked, as are the density, the permittivity and the bonds.", "properties": {}}, "caveats": ["The potential feels no long-range field, and it sets where the ions near the interface end up, and so the interface's dipole. Melting eight pairs again in r²SCAN moved their mean barriers by up to 0.7 eV, and the standard errors leave that out.", "A stack has a gap if r²SCAN gives it over 0.3 eV at its one k-point. The others are averaged in, and the mean is unsound if they are the majority.", "By our own rule, a cell is partly crystallised if its cations' strongest Bragg peak is over half a perfect crystal's. Glassy ones have 0.15 to 0.4 of it, and some lie between.", "The hybrid's gaps of these glasses can miss those of real films by about 2 eV either way. Silica's is 9.9 eV against a measured 8.9 (Afanas'ev and Stesmans, 2000)."], "caution": "Some of these results are doubtful; see the notes after them.", "this_stack": {"electron_barrier_ev": 3.235, "hole_barrier_ev": 3.046, "r2scan_gap_at_one_k_point_ev": 0.917}, "mean_of_all_stacks": {"electron_barrier_ev": 3.36, "hole_barrier_ev": 2.921, "percent_with_a_gap": 100.0}, "partly_crystallised": false, "strongest_bragg_peak_of_the_cations": 0.133, "mean_atom_of_the_channel_faces": {"bonds_to_insulator_anions": 2.438, "bonds_to_insulator_cations": 0.375, "bonds_along_the_face": 0.0, "share_with_under_four_bonds": 0.0}, "largest_force_left_ev_angstrom": 0.025, "quench_ps": 13.8, "structure_from_learned_potential": {"lattice_angstrom": [[13.113, 0.0, 0.0], [0.0, 13.113, 0.0], [0.0, 0.0, 34.482]], "sites_fractional": [["In", 0.9868, 0.9832, 0.4667], ["In", 0.2473, 0.2425, 0.4806], ["In", 0.9938, 0.4542, 0.4874], ["In", 0.2752, 0.776, 0.4782], ["In", 0.5263, 0.042, 0.4733], ["In", 0.7378, 0.2496, 0.477], ["In", 0.4354, 0.4837, 0.485], ["In", 0.7855, 0.7691, 0.4759], ["Sb", 0.1266, 0.3707, 0.4297], ["Sb", 0.3724, 0.1306, 0.4277], ["Sb", 0.131, 0.8682, 0.4258], ["Sb", 0.3792, 0.6322, 0.4281], ["Sb", 0.6103, 0.3886, 0.4352], ["Sb", 0.8678, 0.1295, 0.4281], ["Sb", 0.6304, 0.8794, 0.4335], ["Sb", 0.8873, 0.6133, 0.4332], ["In", 0.0009, 0.2523, 0.3812], ["In", 0.252, 0.0011, 0.3801], ["In", 0.9951, 0.7399, 0.3809], ["In", 0.2492, 0.5023, 0.3819], ["In", 0.5047, 0.2578, 0.3821], ["In", 0.7477, 0.9984, 0.3808], ["In", 0.5083, 0.7551, 0.3814], ["In", 0.7481, 0.502, 0.3842], ["Sb", 0.125, 0.125, 0.3327], ["Sb", 0.375, 0.375, 0.3327], ["Sb", 0.125, 0.625, 0.3327], ["Sb", 0.375, 0.875, 0.3327], ["Sb", 0.625, 0.125, 0.3327], ["Sb", 0.875, 0.375, 0.3327], ["Sb", 0.625, 0.625, 0.3327], ["Sb", 0.875, 0.875, 0.3327], ["In", 0.0, 0.0, 0.2852], ["In", 0.25, 0.25, 0.2852], ["In", 0.0, 0.5, 0.2852], ["In", 0.25, 0.75, 0.2852], ["In", 0.5, 0.0, 0.2852], ["In", 0.75, 0.25, 0.2852], ["In", 0.5, 0.5, 0.2852], ["In", 0.75, 0.75, 0.2852], ["Sb", 0.125, 0.375, 0.2377], ["Sb", 0.375, 0.125, 0.2377], ["Sb", 0.125, 0.875, 0.2377], ["Sb", 0.375, 0.625, 0.2377], ["Sb", 0.625, 0.375, 0.2377], ["Sb", 0.875, 0.125, 0.2377], ["Sb", 0.625, 0.875, 0.2377], ["Sb", 0.875, 0.625, 0.2377], ["In", 0.0, 0.25, 0.1901], ["In", 0.25, 0.0, 0.1901], ["In", 0.0, 0.75, 0.1901], ["In", 0.25, 0.5, 0.1901], ["In", 0.5, 0.25, 0.1901], ["In", 0.75, 0.0, 0.1901], ["In", 0.5, 0.75, 0.1901], ["In", 0.75, 0.5, 0.1901], ["Sb", 0.125, 0.125, 0.1426], ["Sb", 0.375, 0.375, 0.1426], ["Sb", 0.125, 0.625, 0.1426], ["Sb", 0.375, 0.875, 0.1426], ["Sb", 0.625, 0.125, 0.1426], ["Sb", 0.875, 0.375, 0.1426], ["Sb", 0.625, 0.625, 0.1426], ["Sb", 0.875, 0.875, 0.1426], ["In", 0.996, 0.0024, 0.0971], ["In", 0.2575, 0.2478, 0.0934], ["In", 0.0053, 0.4967, 0.0937], ["In", 0.2661, 0.7357, 0.0946], ["In", 0.5064, 0.9933, 0.0937], ["In", 0.7589, 0.2425, 0.0962], ["In", 0.4924, 0.5083, 0.0939], ["In", 0.7418, 0.7552, 0.09], ["Sb", 0.1436, 0.3839, 0.045], ["Sb", 0.3744, 0.1119, 0.0453], ["Sb", 0.1286, 0.872, 0.0581], ["Sb", 0.3893, 0.6351, 0.0379], ["Sb", 0.6264, 0.3687, 0.0551], ["Sb", 0.889, 0.1267, 0.0439], ["Sb", 0.6334, 0.8953, 0.0388], ["Sb", 0.8847, 0.6244, 0.044], ["In", 0.0575, 0.2195, 0.0042], ["In", 0.2273, 0.988, 0.0024], ["In", 0.0393, 0.7421, 0.004], ["In", 0.2372, 0.5287, 0.9904], ["In", 0.5322, 0.2177, 0.0082], ["In", 0.7824, 0.0385, 0.9811], ["In", 0.466, 0.8347, 0.9857], ["In", 0.7576, 0.4775, 0.0067], ["Sc", 0.5809, 0.8077, 0.8981], ["O", 0.6166, 0.3121, 0.6045], ["O", 0.4854, 0.9518, 0.9378], ["O", 0.7322, 0.7025, 0.5268], ["O", 0.6842, 0.8292, 0.7254], ["O", 0.2473, 0.0769, 0.8937], ["O", 0.8024, 0.983, 0.8711], ["O", 0.4536, 0.8803, 0.6949], ["O", 0.5698, 0.0664, 0.6613], ["Sc", 0.9815, 0.8736, 0.5455], ["O", 0.2012, 0.4847, 0.931], ["Al", 0.3055, 0.5504, 0.9081], ["Sc", 0.9253, 0.8531, 0.7839], ["Al", 0.2751, 0.765, 0.8706], ["O", 0.9433, 0.6356, 0.8312], ["O", 0.9594, 0.7529, 0.7416], ["Sc", 0.8514, 0.3614, 0.5568], ["O", 0.932, 0.4378, 0.9008], ["Al", 0.1951, 0.9131, 0.782], ["O", 0.2446, 0.7039, 0.5896], ["O", 0.2728, 0.6813, 0.9118], ["O", 0.6881, 0.0822, 0.5791], ["Sc", 0.0908, 0.4176, 0.897], ["Al", 0.6011, 0.5821, 0.8586], ["Sc", 0.9029, 0.3086, 0.9303], ["O", 0.8116, 0.1709, 0.941], ["O", 0.6142, 0.1533, 0.4984], ["O", 0.2647, 0.6454, 0.5127], ["Al", 0.5922, 0.0351, 0.9358], ["O", 0.1226, 0.6566, 0.703], ["Sc", 0.2479, 0.9391, 0.6943], ["Sc", 0.9468, 0.7102, 0.6868], ["O", 0.7051, 0.613, 0.7471], ["O", 0.6276, 0.1151, 0.9771], ["O", 0.0829, 0.8355, 0.9569], ["O", 0.6549, 0.5268, 0.5602], ["Sc", 0.2355, 0.8734, 0.5898], ["O", 0.8671, 0.3495, 0.6725], ["O", 0.5018, 0.1993, 0.7081], ["Al", 0.6845, 0.6958, 0.7085], ["Sc", 0.5447, 0.5816, 0.9504], ["O", 0.12, 0.1421, 0.6132], ["O", 0.9524, 0.2093, 0.8054], ["Sc", 0.8842, 0.0877, 0.8975], ["O", 0.3939, 0.8313, 0.873], ["Sc", 0.5428, 0.438, 0.5771], ["Sc", 0.7949, 0.584, 0.5572], ["O", 0.5219, 0.7286, 0.9452], ["O", 0.6912, 0.5605, 0.9626], ["O", 0.1263, 0.1861, 0.5153], ["O", 0.2794, 0.8553, 0.6447], ["O", 0.9638, 0.1302, 0.5595], ["O", 0.3515, 0.0538, 0.6872], ["O", 0.2406, 0.8178, 0.7452], ["O", 0.0619, 0.3723, 0.64], ["O", 0.8396, 0.2409, 0.6073], ["Sc", 0.988, 0.9218, 0.6362], ["Sc", 0.5377, 0.2199, 0.6406], ["Al", 0.0075, 0.2302, 0.5284], ["O", 0.0249, 0.0465, 0.8793], ["O", 0.922, 0.302, 0.5012], ["O", 0.091, 0.5766, 0.6017], ["O", 0.5945, 0.1389, 0.9027], ["O", 0.871, 0.6595, 0.6037], ["O", 0.737, 0.5797, 0.8531], ["Sc", 0.588, 0.9981, 0.609], ["Sc", 0.8218, 0.1367, 0.7734], ["Sc", 0.2454, 0.5402, 0.8133], ["O", 0.4635, 0.5542, 0.5393], ["O", 0.9269, 0.2295, 0.8793], ["O", 0.6901, 0.9062, 0.639], ["Sc", 0.3482, 0.217, 0.695], ["O", 0.5478, 0.0236, 0.7364], ["O", 0.8267, 0.4638, 0.602], ["Al", 0.11, 0.1047, 0.662], ["Sc", 0.851, 0.3188, 0.8399], ["O", 0.174, 0.6752, 0.9814], ["O", 0.1886, 0.1574, 0.8105], ["Al", 0.5035, 0.9728, 0.8344], ["Sc", 0.5043, 0.1831, 0.8573], ["Sc", 0.1948, 0.1956, 0.9268], ["Al", 0.6669, 0.279, 0.7952], ["Sc", 0.575, 0.6008, 0.6387], ["O", 0.5612, 0.5124, 0.8178], ["O", 0.7295, 0.7766, 0.8993], ["O", 0.469, 0.7222, 0.762], ["O", 0.4193, 0.0354, 0.8657], ["O", 0.4716, 0.6849, 0.6027], ["O", 0.1376, 0.2773, 0.8792], ["Sc", 0.6071, 0.2091, 0.5537], ["Sc", 0.3443, 0.6995, 0.7316], ["O", 0.4738, 0.4805, 0.6271], ["Sc", 0.0345, 0.904, 0.9074], ["O", 0.3073, 0.3884, 0.8044], ["O", 0.4809, 0.8882, 0.7969], ["O", 0.2757, 0.3874, 0.5861], ["O", 0.843, 0.986, 0.783], ["Sc", 0.7498, 0.48, 0.912], ["O", 0.7431, 0.3877, 0.7953], ["Sc", 0.0569, 0.175, 0.8474], ["O", 0.8742, 0.4927, 0.5252], ["Sc", 0.7346, 0.9401, 0.8252], ["O", 0.3998, 0.2761, 0.6452], ["Al", 0.9702, 0.4329, 0.6721], ["O", 0.3023, 0.8706, 0.9641], ["O", 0.4544, 0.0061, 0.5275], ["O", 0.1061, 0.5756, 0.7813], ["Sc", 0.7061, 0.5322, 0.7927], ["O", 0.0135, 0.1953, 0.6743], ["Sc", 0.1051, 0.7158, 0.7574], ["Al", 0.8109, 0.5692, 0.6413], ["O", 0.0403, 0.7555, 0.6401], ["Sc", 0.1208, 0.4289, 0.5864], ["O", 0.9558, 0.4162, 0.8086], ["Al", 0.8052, 0.8879, 0.9104], ["Sc", 0.9839, 0.3172, 0.764], ["Sc", 0.3381, 0.419, 0.641], ["O", 0.2869, 0.7004, 0.8259], ["Sc", 0.2023, 0.6712, 0.6473], ["O", 0.882, 0.2311, 0.7358], ["Sc", 0.8372, 0.0817, 0.59], ["O", 0.88, 0.8974, 0.5896], ["O", 0.1032, 0.4907, 0.5319], ["O", 0.7553, 0.2025, 0.8215], ["O", 0.4976, 0.7704, 0.5289], ["Sc", 0.3435, 0.9504, 0.9066], ["O", 0.5914, 0.5162, 0.902], ["Al", 0.2055, 0.7741, 0.9451], ["Sc", 0.8394, 0.7095, 0.8585], ["O", 0.2665, 0.3604, 0.695], ["O", 0.3669, 0.1876, 0.8301], ["O", 0.9212, 0.8161, 0.8914], ["O", 0.324, 0.1959, 0.5389], ["O", 0.0147, 0.3246, 0.5672], ["O", 0.4001, 0.5105, 0.9435], ["Sc", 0.5377, 0.8548, 0.7434], ["O", 0.6977, 0.9498, 0.939], ["O", 0.894, 0.8735, 0.4966], ["O", 0.5511, 0.3137, 0.9595], ["Sc", 0.1267, 0.3003, 0.693], ["Sc", 0.6756, 0.2503, 0.9311], ["O", 0.1942, 0.8498, 0.8968], ["O", 0.3217, 0.3792, 0.5022], ["O", 0.4724, 0.8985, 0.597], ["O", 0.0781, 0.8487, 0.7926], ["Al", 0.0194, 0.5336, 0.8187], ["O", 0.046, 0.287, 0.9495], ["O", 0.0715, 0.9745, 0.5176], ["O", 0.3145, 0.2642, 0.9456], ["O", 0.3499, 0.517, 0.8616], ["Al", 0.6388, 0.1452, 0.7074], ["Sc", 0.7801, 0.7924, 0.6205], ["O", 0.536, 0.2859, 0.807], ["O", 0.7846, 0.6871, 0.6721], ["Sc", 0.5953, 0.6727, 0.5535], ["O", 0.7412, 0.3403, 0.8886], ["O", 0.3247, 0.1967, 0.7559], ["Al", 0.4431, 0.8824, 0.5466], ["O", 0.806, 0.8087, 0.8165], ["O", 0.0908, 0.9255, 0.5889], ["O", 0.5466, 0.7019, 0.8564], ["Sc", 0.7407, 0.3581, 0.6386], ["Al", 0.0028, 0.677, 0.6012], ["Sc", 0.3736, 0.6784, 0.5548], ["Sc", 0.7575, 0.9313, 0.6901], ["O", 0.0277, 0.7271, 0.5538], ["O", 0.729, 0.2927, 0.5354], ["O", 0.9296, 0.5581, 0.6676], ["O", 0.9001, 0.0594, 0.6413], ["O", 0.4844, 0.325, 0.5477], ["O", 0.1086, 0.9746, 0.6706], ["Al", 0.3499, 0.3253, 0.5482], ["O", 0.7606, 0.0746, 0.7095], ["O", 0.1858, 0.0108, 0.7472], ["O", 0.2773, 0.0183, 0.5749], ["Al", 0.4759, 0.0152, 0.693], ["O", 0.2319, 0.5257, 0.6583], ["Sc", 0.146, 0.6296, 0.5464], ["O", 0.8963, 0.9684, 0.9392], ["Al", 0.3845, 0.091, 0.5606], ["O", 0.6058, 0.9171, 0.8584], ["O", 0.8817, 0.8552, 0.6715], ["O", 0.6938, 0.505, 0.6535], ["O", 0.6868, 0.2352, 0.6719], ["O", 0.2878, 0.5726, 0.7531], ["O", 0.1194, 0.2577, 0.7518], ["Al", 0.2843, 0.2582, 0.8006], ["O", 0.1516, 0.1093, 0.9761], ["O", 0.5568, 0.0838, 0.8142], ["Sc", 0.1327, 0.0688, 0.5595], ["Al", 0.2885, 0.0776, 0.8432], ["Sc", 0.4237, 0.354, 0.9321], ["O", 0.2626, 0.9589, 0.8213], ["O", 0.5661, 0.695, 0.682], ["O", 0.6748, 0.6917, 0.6038], ["Sc", 0.4394, 0.7515, 0.8186], ["Sc", 0.9944, 0.2355, 0.615], ["O", 0.3168, 0.8355, 0.5378], ["O", 0.0471, 0.4228, 0.7154], ["O", 0.4911, 0.1288, 0.5907], ["Sc", 0.4465, 0.412, 0.8331], ["O", 0.4686, 0.3246, 0.8791], ["O", 0.3423, 0.6891, 0.6753], ["Sc", 0.4321, 0.7872, 0.646], ["Sc", 0.4975, 0.1587, 0.7681], ["O", 0.6588, 0.1964, 0.7553], ["O", 0.1245, 0.5043, 0.8508], ["Sc", 0.1868, 0.5143, 0.7147], ["Al", 0.1929, 0.1427, 0.7515], ["O", 0.7861, 0.3791, 0.9598], ["Sc", 0.8522, 0.1899, 0.6811], ["O", 0.1975, 0.16, 0.6953]]}, "structure_after_r2scan": {"lattice_angstrom": [[13.113, 0.0, 0.0], [0.0, 13.113, 0.0], [0.0, 0.0, 34.482]], "sites_fractional": [["In", 0.9771, 0.9794, 0.4662], ["In", 0.2329, 0.2386, 0.4798], ["In", 0.9769, 0.4517, 0.4869], ["In", 0.263, 0.7743, 0.4781], ["In", 0.517, 0.0394, 0.4737], ["In", 0.7278, 0.2499, 0.4768], ["In", 0.4199, 0.481, 0.4838], ["In", 0.7756, 0.7651, 0.4748], ["Sb", 0.1163, 0.3708, 0.4302], ["Sb", 0.3662, 0.1312, 0.428], ["Sb", 0.1251, 0.8701, 0.4253], ["Sb", 0.3705, 0.6337, 0.4279], ["Sb", 0.6041, 0.3902, 0.435], ["Sb", 0.8611, 0.1289, 0.4285], ["Sb", 0.6238, 0.8793, 0.4332], ["Sb", 0.8827, 0.6132, 0.4328], ["In", 0.997, 0.2485, 0.3811], ["In", 0.2508, 0.0, 0.3799], ["In", 0.9938, 0.7385, 0.3808], ["In", 0.2442, 0.4991, 0.3823], ["In", 0.5025, 0.2561, 0.3824], ["In", 0.7454, 0.9964, 0.3808], ["In", 0.5051, 0.7523, 0.3816], ["In", 0.7451, 0.5, 0.3841], ["Sb", 0.125, 0.125, 0.3327], ["Sb", 0.375, 0.375, 0.3327], ["Sb", 0.125, 0.625, 0.3327], ["Sb", 0.375, 0.875, 0.3327], ["Sb", 0.625, 0.125, 0.3327], ["Sb", 0.875, 0.375, 0.3327], ["Sb", 0.625, 0.625, 0.3327], ["Sb", 0.875, 0.875, 0.3327], ["In", 0.0, 0.0, 0.2852], ["In", 0.25, 0.25, 0.2852], ["In", 0.0, 0.5, 0.2852], ["In", 0.25, 0.75, 0.2852], ["In", 0.5, 0.0, 0.2852], ["In", 0.75, 0.25, 0.2852], ["In", 0.5, 0.5, 0.2852], ["In", 0.75, 0.75, 0.2852], ["Sb", 0.125, 0.375, 0.2377], ["Sb", 0.375, 0.125, 0.2377], ["Sb", 0.125, 0.875, 0.2377], ["Sb", 0.375, 0.625, 0.2377], ["Sb", 0.625, 0.375, 0.2377], ["Sb", 0.875, 0.125, 0.2377], ["Sb", 0.625, 0.875, 0.2377], ["Sb", 0.875, 0.625, 0.2377], ["In", 0.0, 0.25, 0.1901], ["In", 0.25, 0.0, 0.1901], ["In", 0.0, 0.75, 0.1901], ["In", 0.25, 0.5, 0.1901], ["In", 0.5, 0.25, 0.1901], ["In", 0.75, 0.0, 0.1901], ["In", 0.5, 0.75, 0.1901], ["In", 0.75, 0.5, 0.1901], ["Sb", 0.125, 0.125, 0.1426], ["Sb", 0.375, 0.375, 0.1426], ["Sb", 0.125, 0.625, 0.1426], ["Sb", 0.375, 0.875, 0.1426], ["Sb", 0.625, 0.125, 0.1426], ["Sb", 0.875, 0.375, 0.1426], ["Sb", 0.625, 0.625, 0.1426], ["Sb", 0.875, 0.875, 0.1426], ["In", 0.9935, 0.0048, 0.0969], ["In", 0.2564, 0.2482, 0.0933], ["In", 0.004, 0.4973, 0.093], ["In", 0.2639, 0.7378, 0.0951], ["In", 0.5058, 0.9937, 0.093], ["In", 0.7574, 0.2442, 0.096], ["In", 0.4909, 0.5099, 0.0938], ["In", 0.7419, 0.7543, 0.0895], ["Sb", 0.1431, 0.3834, 0.0438], ["Sb", 0.3687, 0.1081, 0.0442], ["Sb", 0.1248, 0.8713, 0.058], ["Sb", 0.3848, 0.6373, 0.0378], ["Sb", 0.6197, 0.3658, 0.0545], ["Sb", 0.8852, 0.1275, 0.0429], ["Sb", 0.6319, 0.8938, 0.0373], ["Sb", 0.881, 0.6212, 0.0421], ["In", 0.0545, 0.2195, 0.0031], ["In", 0.2199, 0.9848, 0.0006], ["In", 0.037, 0.7404, 0.0039], ["In", 0.2365, 0.5279, 0.9889], ["In", 0.5252, 0.2158, 0.0072], ["In", 0.774, 0.0373, 0.981], ["In", 0.4608, 0.8321, 0.9845], ["In", 0.7497, 0.4746, 0.0058], ["Sc", 0.5778, 0.8099, 0.898], ["O", 0.5991, 0.3126, 0.6036], ["O", 0.4815, 0.9464, 0.9358], ["O", 0.7159, 0.6926, 0.5234], ["O", 0.6685, 0.8265, 0.7236], ["O", 0.2372, 0.0707, 0.8931], ["O", 0.8005, 0.9804, 0.8702], ["O", 0.4394, 0.8792, 0.6942], ["O", 0.5525, 0.0673, 0.6603], ["Sc", 0.9667, 0.8724, 0.5455], ["O", 0.1941, 0.4821, 0.9299], ["Al", 0.2974, 0.5487, 0.9072], ["Sc", 0.9151, 0.8523, 0.7832], ["Al", 0.2657, 0.762, 0.8694], ["O", 0.9401, 0.6377, 0.8292], ["O", 0.9472, 0.7507, 0.7418], ["Sc", 0.8374, 0.3561, 0.5568], ["O", 0.9218, 0.44, 0.9032], ["Al", 0.1843, 0.9121, 0.7807], ["O", 0.2268, 0.7013, 0.5888], ["O", 0.2654, 0.6793, 0.9107], ["O", 0.6727, 0.0817, 0.578], ["Sc", 0.081, 0.4153, 0.8973], ["Al", 0.5963, 0.5843, 0.8575], ["Sc", 0.8928, 0.3068, 0.9301], ["O", 0.8023, 0.1693, 0.9405], ["O", 0.6052, 0.1515, 0.4977], ["O", 0.2472, 0.6439, 0.5118], ["Al", 0.5859, 0.0333, 0.9338], ["O", 0.108, 0.6568, 0.703], ["Sc", 0.2332, 0.9373, 0.6939], ["Sc", 0.9326, 0.7098, 0.6868], ["O", 0.6899, 0.6117, 0.7451], ["O", 0.6192, 0.1137, 0.9752], ["O", 0.0798, 0.8363, 0.9574], ["O", 0.6339, 0.5362, 0.5689], ["Sc", 0.22, 0.8707, 0.59], ["O", 0.8507, 0.3495, 0.6712], ["O", 0.4861, 0.2017, 0.7064], ["Al", 0.6679, 0.6939, 0.7064], ["Sc", 0.5385, 0.58, 0.9489], ["O", 0.1039, 0.139, 0.6125], ["O", 0.9364, 0.2074, 0.8043], ["Sc", 0.877, 0.0866, 0.8979], ["O", 0.3842, 0.8285, 0.8712], ["Sc", 0.523, 0.4372, 0.5762], ["Sc", 0.7782, 0.5794, 0.5567], ["O", 0.5174, 0.727, 0.9437], ["O", 0.6847, 0.5579, 0.9615], ["O", 0.1101, 0.1805, 0.5133], ["O", 0.2629, 0.8513, 0.6448], ["O", 0.9478, 0.1248, 0.558], ["O", 0.3358, 0.0528, 0.6863], ["O", 0.2276, 0.8172, 0.7439], ["O", 0.0457, 0.3703, 0.6389], ["O", 0.8246, 0.2405, 0.6053], ["Sc", 0.9737, 0.9221, 0.6361], ["Sc", 0.5193, 0.2202, 0.6398], ["Al", 0.9919, 0.2252, 0.5271], ["O", 0.018, 0.0485, 0.8794], ["O", 0.9055, 0.297, 0.5001], ["O", 0.0728, 0.5741, 0.6004], ["O", 0.5861, 0.1375, 0.9009], ["O", 0.8517, 0.6581, 0.6023], ["O", 0.7313, 0.5801, 0.8507], ["Sc", 0.5735, 0.9978, 0.6084], ["Sc", 0.8057, 0.1348, 0.7718], ["Sc", 0.2351, 0.5367, 0.8126], ["O", 0.4492, 0.5524, 0.5372], ["O", 0.9161, 0.2297, 0.8785], ["O", 0.6801, 0.9137, 0.6391], ["Sc", 0.332, 0.2171, 0.6944], ["O", 0.5333, 0.025, 0.7346], ["O", 0.8131, 0.4614, 0.6008], ["Al", 0.0949, 0.1042, 0.6617], ["Sc", 0.8357, 0.314, 0.8384], ["O", 0.1691, 0.6727, 0.9799], ["O", 0.1752, 0.1563, 0.8094], ["Al", 0.4954, 0.9732, 0.8338], ["Sc", 0.4924, 0.1827, 0.8565], ["Sc", 0.1845, 0.1916, 0.9247], ["Al", 0.6524, 0.2789, 0.7935], ["Sc", 0.5631, 0.6001, 0.6344], ["O", 0.5524, 0.5153, 0.817], ["O", 0.7258, 0.7765, 0.8982], ["O", 0.4563, 0.7235, 0.7608], ["O", 0.4098, 0.0335, 0.8651], ["O", 0.4535, 0.6835, 0.6012], ["O", 0.1276, 0.2757, 0.8778], ["Sc", 0.5928, 0.2089, 0.5531], ["Sc", 0.3316, 0.698, 0.7312], ["O", 0.4567, 0.4807, 0.626], ["Sc", 0.0292, 0.9052, 0.9081], ["O", 0.2973, 0.3876, 0.8038], ["O", 0.4776, 0.8851, 0.7975], ["O", 0.2602, 0.3884, 0.5847], ["O", 0.8274, 0.9828, 0.7812], ["Sc", 0.7439, 0.4776, 0.9116], ["O", 0.7301, 0.3861, 0.7941], ["Sc", 0.044, 0.1755, 0.8464], ["O", 0.8544, 0.4874, 0.524], ["Sc", 0.7274, 0.9365, 0.8257], ["O", 0.3809, 0.2754, 0.6439], ["Al", 0.9549, 0.4312, 0.6711], ["O", 0.2973, 0.8685, 0.9627], ["O", 0.4395, 0.0055, 0.527], ["O", 0.0948, 0.5681, 0.7795], ["Sc", 0.6961, 0.5316, 0.7911], ["O", 0.9987, 0.1952, 0.6736], ["Sc", 0.0921, 0.713, 0.7579], ["Al", 0.7986, 0.568, 0.6408], ["O", 0.0225, 0.7539, 0.639], ["Sc", 0.1039, 0.4269, 0.5854], ["O", 0.942, 0.4149, 0.8087], ["Al", 0.802, 0.8865, 0.91], ["Sc", 0.9687, 0.3167, 0.7633], ["Sc", 0.321, 0.4194, 0.6405], ["O", 0.2769, 0.6975, 0.8247], ["Sc", 0.1871, 0.6711, 0.6473], ["O", 0.8669, 0.2308, 0.7349], ["Sc", 0.822, 0.0771, 0.5893], ["O", 0.8643, 0.9006, 0.5891], ["O", 0.085, 0.4891, 0.531], ["O", 0.7386, 0.2002, 0.8197], ["O", 0.4798, 0.7714, 0.5271], ["Sc", 0.3367, 0.9463, 0.9057], ["O", 0.5855, 0.5171, 0.9004], ["Al", 0.2, 0.7725, 0.9441], ["Sc", 0.8361, 0.7074, 0.8584], ["O", 0.2505, 0.3605, 0.6945], ["O", 0.3517, 0.1884, 0.8317], ["O", 0.9182, 0.8149, 0.8915], ["O", 0.3072, 0.1944, 0.5384], ["O", 0.0009, 0.3194, 0.5657], ["O", 0.3916, 0.5099, 0.9432], ["Sc", 0.5248, 0.8559, 0.7429], ["O", 0.6926, 0.9494, 0.9371], ["O", 0.8817, 0.871, 0.4956], ["O", 0.5402, 0.3113, 0.9583], ["Sc", 0.1112, 0.2994, 0.6927], ["Sc", 0.6662, 0.249, 0.9306], ["O", 0.1865, 0.8473, 0.8959], ["O", 0.3065, 0.3769, 0.5008], ["O", 0.4576, 0.8974, 0.5965], ["O", 0.0677, 0.8482, 0.7917], ["Al", 0.0095, 0.5301, 0.818], ["O", 0.0375, 0.2842, 0.9479], ["O", 0.06, 0.9694, 0.517], ["O", 0.3044, 0.2614, 0.9429], ["O", 0.3416, 0.5159, 0.8608], ["Al", 0.6223, 0.1445, 0.7059], ["Sc", 0.7651, 0.7957, 0.6204], ["O", 0.5216, 0.2867, 0.8052], ["O", 0.7698, 0.6867, 0.6705], ["Sc", 0.5802, 0.6784, 0.552], ["O", 0.7333, 0.3386, 0.8876], ["O", 0.3114, 0.1964, 0.7559], ["Al", 0.4259, 0.882, 0.5464], ["O", 0.7998, 0.8065, 0.8167], ["O", 0.0755, 0.9237, 0.5884], ["O", 0.5439, 0.7049, 0.8553], ["Sc", 0.7238, 0.3583, 0.6374], ["Al", 0.9845, 0.674, 0.6008], ["Sc", 0.3574, 0.6755, 0.5541], ["Sc", 0.7448, 0.9313, 0.6909], ["O", 0.0088, 0.7254, 0.5535], ["O", 0.7111, 0.2966, 0.5347], ["O", 0.9169, 0.5575, 0.6662], ["O", 0.8879, 0.0609, 0.6405], ["O", 0.4684, 0.3235, 0.5455], ["O", 0.0938, 0.9743, 0.67], ["Al", 0.3337, 0.324, 0.5473], ["O", 0.7452, 0.0757, 0.7089], ["O", 0.1716, 0.0102, 0.7462], ["O", 0.2632, 0.0156, 0.5742], ["Al", 0.4597, 0.0135, 0.6918], ["O", 0.2142, 0.5252, 0.6577], ["Sc", 0.1276, 0.6291, 0.5458], ["O", 0.8911, 0.9676, 0.939], ["Al", 0.3692, 0.0903, 0.5602], ["O", 0.5986, 0.9222, 0.8587], ["O", 0.8686, 0.8553, 0.672], ["O", 0.6811, 0.5066, 0.6521], ["O", 0.6717, 0.234, 0.6704], ["O", 0.2747, 0.5708, 0.7522], ["O", 0.104, 0.2563, 0.7511], ["Al", 0.2719, 0.2576, 0.8012], ["O", 0.1426, 0.1054, 0.9744], ["O", 0.5405, 0.0852, 0.8121], ["Sc", 0.1187, 0.0656, 0.5589], ["Al", 0.278, 0.075, 0.8429], ["Sc", 0.4134, 0.3526, 0.9309], ["O", 0.2554, 0.9594, 0.8187], ["O", 0.5517, 0.6936, 0.6785], ["O", 0.6533, 0.7125, 0.6015], ["Sc", 0.4323, 0.7489, 0.8184], ["Sc", 0.9789, 0.2322, 0.6144], ["O", 0.3004, 0.8337, 0.5376], ["O", 0.0299, 0.4207, 0.7147], ["O", 0.4758, 0.1292, 0.5898], ["Sc", 0.4385, 0.4125, 0.8322], ["O", 0.4622, 0.3252, 0.8781], ["O", 0.3279, 0.6867, 0.6749], ["Sc", 0.4194, 0.7831, 0.6461], ["Sc", 0.4832, 0.1601, 0.7664], ["O", 0.643, 0.1975, 0.7535], ["O", 0.1138, 0.4999, 0.8499], ["Sc", 0.1706, 0.5134, 0.7149], ["Al", 0.1791, 0.142, 0.7518], ["O", 0.7729, 0.3745, 0.9589], ["Sc", 0.8359, 0.1907, 0.6806], ["O", 0.1823, 0.1601, 0.6947]]}, "definitions": "The barrier for holes is the channel's valence edge less the insulator's, and that for electrons is the insulator's conduction edge less the channel's. By our own rule, the glass's valence edge passes over one filled level for every 20 anions, which in oxides usually puts it 0.2 to 0.7 eV under the highest, and with nitrogen can put it further. Its conduction edge passes over up to as many empty levels that are spread over fewer than ten atoms.", "notes_on_the_results": {"caveats": ["The channel has next to no gap in this calculation, and any that the real one has would lower the barrier for electrons."]}, "run_times": ["r²SCAN and HSE06 on the channel's crystal in our DFT code (8 atoms): 59 s on 16 vCPUs (AMD EPYC).", "melt, quench and vibrations of the glass with PET-MAD, 6 runs (110 atoms): 3,512 to 3,776 s each on 4 vCPUs (AMD EPYC).", "r²SCAN relaxation of the glass in our DFT code, 6 runs (110 atoms): 151 to 468 s each on 16 vCPUs (AMD EPYC).", "levels of the glass in our DFT code, once with HSE06 and twice with dielectric-dependent PBE0, 6 runs (110 atoms): 297 to 659 s each on 16 vCPUs (AMD EPYC, Intel Xeon).", "melt and quench of the insulator on the channel with PET-MAD, 10 runs (300 atoms): 729 to 1,687 s each on 16 vCPUs (AMD EPYC, Intel Xeon).", "r²SCAN relaxation of the stack in our DFT code, 10 runs (300 atoms): 378 to 933 s each on 16 vCPUs (AMD EPYC, Intel Xeon)."]}